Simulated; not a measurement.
{"formula": "Sc5Sn2Bi2", "space_group": "Cmce", "property": "orbital make-up of the electronic states", "method": {"name": "r²SCAN, with Löwdin's projections of the states", "program": "our DFT code", "known_error": "In our tests on 61 crystals, our DFT code and VASP agreed within 0.05 eV on a centre and 1 point on a share nine times in ten, but another choice of orbitals often changes a share by 10 to 60% of itself, and typically moves a centre by 0.1 eV, or by 0.3 for an early metal's d and 0.7 for a metal's p."}, "notes": ["Our DFT code projects the states on free atoms' orbitals, made orthogonal by Löwdin's method, and our own script averages over energy, so counts and shares are approximate.", "A shell's centre is the mean energy of the middle 80% of its filled states, over all its element's atoms, and its marks are the means around their 10% and 90% points. Its count includes its share of the bonds, so a formally empty shell has one too.", "Energies are from the Fermi level, and states are counted down to −17 eV. A shell may have gaps between its marks, so its centre is a mean and needn't be a level. Weight in a distant band can pull a mark far out, and the centre too.", "Densities of states are of both spins, and are converged to about 5%, except beside narrow peaks and in dips. Those at the Fermi level are averaged over about 0.1 eV, so beside a steep edge they take in its tail.", "The rest of the states lies in shells that aren't named, such as most elements' outer s, or in no orbital, as between the atoms. Most metals' empty p shells aren't projected on, so their neighbours' counts and shares take in part of that weight.", "The d shell of Sc is wide enough to take in part of the neighbours' states, so its weight in the filled states and at the Fermi level can be too high.", "These states are calculated without spin–orbit coupling, which would split Bi 6p and Sn 5p."], "caution": "The crystal's structure or ground state is in some doubt; see the notes after the results.", "values": {"filled_shells": {"Sc 3d": {"electrons_per_atom": 1.8, "centre_eV": -1.89, "lower_mark_eV": -5.3, "upper_mark_eV": -0.3}, "Sn 5s": {"electrons_per_atom": 1.4, "centre_eV": -7.97, "lower_mark_eV": -9.1, "upper_mark_eV": -5.4}, "Sn 5p": {"electrons_per_atom": 3.3, "centre_eV": -2.64, "lower_mark_eV": -4.9, "upper_mark_eV": -1.2}, "Bi 6s": {"electrons_per_atom": 1.7, "centre_eV": -11.39, "lower_mark_eV": -11.8, "upper_mark_eV": -10.0}, "Bi 6p": {"electrons_per_atom": 4.0, "centre_eV": -2.9, "lower_mark_eV": -4.4, "upper_mark_eV": -1.4}}, "states_at_the_fermi_level_per_eV_per_atom": 0.61, "mean_states_per_eV_per_atom_in_ranges_from_the_fermi_level": {"−1.5 to 0 eV": 0.44, "−0.3 to 0 eV": 0.48, "0 to 0.3 eV": 0.89, "0 to 1.5 eV": 0.96}, "shares_at_the_fermi_level_percent": {"Sc 3d": 88, "Sn 5p": 3, "Bi 6p": 1, "the rest": 8}, "states_at_the_fermi_level_per_eV_per_atom_of_its_element": {"Sc 3d": 0.96, "Sn 5s": 0.005, "Sn 5p": 0.072, "Bi 6s": 0.004, "Bi 6p": 0.041}}, "structure": {"cell": {"a": 14.697, "b": 7.789, "c": 7.796}, "sites": [["Sc", "4a", 0, 0, 0], ["Sc", "16g", 0.1306, 0.1608, 0.3382], ["Sn", "8f", 0, 0.141, 0.6397], ["Bi", "8d", 0.2041, 0, 0]], "relaxed_in": "r²SCAN", "starting_structure": "a calculated one from the Alexandria database"}, "ground_state": {"method": "r²SCAN", "program": "our DFT code", "energy_above_hull_meV_per_atom": 1, "magnetic_order": "ferromagnetic"}, "notes_on_the_results": {"notes": ["Within 1.5 eV of the Fermi level the density of states, per eV and atom and averaged over about 0.1 eV, is highest (1.38) at the upper end of that range. Within 1.5 eV of the Fermi level it is lowest (0.23) at −0.40 eV.", "The remaining notes are on the crystal's structure and ground state.", "DFT often gives a metal weak moments that the real one lacks, so this one's may not be real."]}, "run_times": {"this_property": ["Our DFT code, r²SCAN single point with density of states (18 atoms, 5×5×5 k-mesh, 900-point k-mesh for the density of states, spin-polarised): 2.4 min on 16 vCPUs (AMD EPYC)."]}}